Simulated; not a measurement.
{"fragment": "HCN", "formula": "CHN", "face": "IrAl(110)", "about": "Part of a network of reactions for the thermal atomic layer deposition of IrAl on itself. The slab was cut from the crystal at rev-vdW-DF2's lattice (a = 3.006 Å), and is 6.5 Å thick, with its lowest 50% of atoms held and Al and Ir outermost. In rev-vdW-DF2 it had the lowest surface energy, by only 1 to 3%, of 8 endings of 5 low-index faces that aren't polar, each in its smallest cell, at chemical potentials midway between those of the film's equilibria with its two neighbouring solids. In rev-vdW-DF2's tests of this slab with Cl, CO and an adatom, a finer k-mesh than the energies' moved an energy of adsorption by up to 0.04 eV (2.2%), a wider cell (where the site was the same) by 0.02 eV (1.0%), and more held layers by 0.08 eV (4.1%), where the percentages are of those energies' mean size.", "method": "Plane-wave PAW DFT. rev-vdW-DF2 made the structures and vibrations, from starts that learned potentials proposed, and r²SCAN+rVV10, optB88-vdW and RPBE are single points on those structures. optB88-vdW is close kin to rev-vdW-DF2, so their agreement shows little, and RPBE has no dispersion, so it binds large fragments too weakly. A star marks what is adsorbed. Each fragment is alone in its cell on a clean face, where a film that grows is crowded and rough. Energies are electronic, with no zero-point energy unless they say so. The slab is Al32Ir32, with its lowest 32 atoms held, in a cell of 1.02 nm² by 22.5 Å, with a dipole correction. Its k-mesh is 2×2 shifted for structures and 3×3 for energies, which are extrapolated from a Gaussian smearing of 0.2 eV. Each energy had a search for lower electronic states. rev-vdW-DF2's also tested for a magnet, and the other methods have spin only where it found one. Free molecules and solids were relaxed in rev-vdW-DF2 too, in cells and meshes of their own, and each method has one cutoff for them and the slab. Atoms count as bonded within 1.22 times the sum of their covalent radii plus 0.1 Å, and hollows of different stacking aren't told apart. Wavenumbers are with the slab held still, so by the reduced mass the stretch of a bond to one of its atoms is too low, by up to about half where that atom is much the lighter.", "search": "The learned potential PET-MAD relaxed 40 starts, which were made by docking it at random sites. It then tried 16 changes to the lowest. Another learned potential relaxed 96 more starts. DFT relaxed 4 of the proposed structures.", "known_errors": ["Against 9 binding energies of H, O and small molecules on Ru, Rh and Ir, derived from measurements, the mean absolute error was 0.33 eV (29% of the mean size) in rev-vdW-DF2, 0.49 (43%) in r²SCAN+rVV10, 0.33 (29%) in optB88-vdW and 0.29 (25%) in RPBE. In rev-vdW-DF2, all of them were too strong. RPBE's error is mostly that of NH₃ and two alkanes, which it binds too weakly or not at all. In rev-vdW-DF2, 7 differences between them of over 0.2 eV (0.61 on average) were 25% off, and 100% had the right sign. So rev-vdW-DF2 missed our pass mark (0.2 eV and 25%, with differences under 50% off and 85% right in sign). Trends between faces are barely tested. No measured case had a halogen, a precursor or a large ligand, or was on Mo or a compound.", "A random 75 early fragments were searched again, about three times as hard and from another seed. In rev-vdW-DF2 that found a state over 0.1 eV lower (3% of a mean formation energy) in 6 of them, by at most 0.8 eV. The larger ones among them had had about 50 to 65 starts on PET-MAD, where later ones have 112."], "first_starts_that_became_something_else_on_PET-MAD": {"CN* + H*": 1}, "adsorption_energy_eV": {"reaction": "HCN(g) → HCN*", "rev-vdW-DF2": -1.25, "r²SCAN+rVV10": -1.54, "optB88-vdW": -1.08, "RPBE": -0.5, "range": "1.04 eV, 95% of their mean size (0.46 eV without RPBE)", "signs": "agree"}, "formation_energy_eV": {"reaction": "CH4(g) + NH3(g) → HCN* + 3 H2(g)", "rev-vdW-DF2": 1.96, "r²SCAN+rVV10": 2.04, "optB88-vdW": 2.01, "RPBE": 2.7, "range": "0.74 eV, 34% of their mean size (0.08 eV without RPBE)", "signs": "agree"}, "desorption": {"about": "Whole, by detailed balance with an ideal gas, assuming that every collision sticks with no barrier, on 15 sites a nm². It may react sooner. The adsorbate's atoms vibrate harmonically on a rigid slab, with imaginary modes and those under 50 cm⁻¹ raised to that, which understates the entropy of what is loosely bound.", "°C": [200, 300, 400], "rev-vdW-DF2_zero_point_change_on_adsorbing_eV": 0.05, "free_energy_of_adsorption_at_10_Pa_eV": {"rev-vdW-DF2": [-0.02, 0.23, 0.48], "r²SCAN+rVV10": [-0.31, -0.06, 0.19], "optB88-vdW": [0.15, 0.4, 0.65], "RPBE": [0.73, 0.98, 1.23]}, "log10_rate_constant_per_s": {"rev-vdW-DF2": [4.0, 6.2, 7.7], "r²SCAN+rVV10": [0.8, 3.6, 5.5], "optB88-vdW": [5.7, 7.7, 9.0], "RPBE": [11.9, 12.8, 13.3], "range": [11.1, 9.2, 7.8], "range_without_RPBE": [4.9, 4.1, 3.5]}}, "in_rev-vdW-DF2": {"bonded": "C to 1 Al and 2 Ir; N to 1 Al and 2 Ir", "bonds_to_the_slab_Å": {"C1–Ir(s)": [2.15, 2.15], "C1–Al(s)": [2.44], "N3–Al(s)": [1.9], "N3–Ir(s)": [2.24, 2.24]}, "own_bonds_Å": {"C1–H2": 1.1, "C1–N3": 1.32}, "bader_charge_e": -1.04, "bader_charges_e": {"C1": 0.16, "H2": 0.12, "N3": -1.32}, "work_function_eV": {"clean": 5.22, "with_it": 4.87}, "d_band_centre_of_the_bonded_atoms_when_clean_eV": -1.69, "largest_move_of_a_slab_atom_Å": 0.26, "wavenumbers_cm-1": "214 281 306 357 469 736 1031 1319 3022", "poses_and_their_eV_above_it_on_the_structures_mesh": [["C to 1 Al and 1 Ir; N to 1 Al and 1 Ir", -0.02], ["C to 1 Al and 2 Ir; N to 1 Al and 2 Ir", 0.0], ["C to 2 Al and 1 Ir; N to 2 Al and 1 Ir", 0.0], ["C to 2 Ir; N to 1 Al and 1 Ir", 0.07]], "structure_Å": "C1 0.00 0.00 1.41; H2 0.41 -0.29 2.39; N3 -1.07 0.76 1.24; Al(s) 1.56 -1.10 -0.09; Ir(s) -1.07 -0.96 -0.19; Ir(s) 0.55 1.33 -0.19; Al(s) -2.26 1.60 0.04"}, "run_times": ["a search for a fragment's poses with the learned potential PET-MAD (67 atoms): 92 s on 16 vCPUs (AMD EPYC).", "relaxations with a learned potential, and not DFT (67 atoms): 12 s on one shared H100.", "rev-vdW-DF2 relaxation of a slab, 5 runs (64 to 67 atoms): 18 to 144 s each on 16 vCPUs (AMD EPYC, Intel Xeon).", "rev-vdW-DF2 single point on a slab, with a search for lower electronic states, 4 runs (64 to 67 atoms): 18 to 214 s each on 16 vCPUs (AMD EPYC, Intel Xeon).", "r²SCAN+rVV10 single point on a slab, with a search for lower electronic states, 2 runs (64 to 67 atoms): 67 to 75 s each on 16 vCPUs (AMD EPYC).", "optB88-vdW single point on a slab, with a search for lower electronic states, 2 runs (64 to 67 atoms): 24 to 30 s each on 16 vCPUs (AMD EPYC).", "RPBE single point on a slab, with a search for lower electronic states, 2 runs (64 to 67 atoms): 18 to 22 s each on 16 vCPUs (AMD EPYC).", "rev-vdW-DF2 force constants of an adsorbate by finite differences in the DFT code (67 atoms): 192 s on 16 vCPUs (AMD EPYC)."]}